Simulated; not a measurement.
{"formula": "Ba6RhAu2S", "space_group": "R3", "property": "electric field gradients and quadrupole couplings", "method": {"name": "r²SCAN", "program": "dft", "known_error": "These runs use's own PAW data, which differ from the ground state's."}, "notes": ["The gradients are for atoms at rest. Vzz is the tensor's principal value of largest size. A coupling is the size of eQVzz/h, for the isotope's tabulated quadrupole moment Q (Stone, IAEA, INDC(NDS)-0833, 2021). A site's number counts its element's sites in the structure's order.", "Spin–orbit coupling is left out, which can move the gradients at and beside Au. In our tests it moved some heavy elements' by next to nothing, and Bi's in Bi₂Se₃ by over half."], "caution": "Some of these results are doubtful; see the notes after them.", "values": {"sites": {"Ba1": {"Vzz_1e21_V_per_m2": -8.27, "asymmetry": 0.66, "isotope": "137Ba", "quadrupole_coupling_size_MHz": 47.2, "highest_NQR_line_MHz": 25.3}, "Ba2": {"Vzz_1e21_V_per_m2": -12.1, "asymmetry": 0.42, "isotope": "137Ba", "quadrupole_coupling_size_MHz": 69.2, "highest_NQR_line_MHz": 35.6}, "Rh": {"Vzz_1e21_V_per_m2": -0.14, "asymmetry": 0.0}, "Au1": {"Vzz_1e21_V_per_m2": -7.42, "asymmetry": 0.0, "Vzz_axis": "along c", "isotope": "197Au", "quadrupole_coupling_size_MHz": 98.1, "highest_NQR_line_MHz": 49.1}, "Au2": {"Vzz_1e21_V_per_m2": -9.33, "asymmetry": 0.0, "Vzz_axis": "along c", "isotope": "197Au", "quadrupole_coupling_size_MHz": 123, "highest_NQR_line_MHz": 61.7}, "S": {"Vzz_1e21_V_per_m2": -0.26, "asymmetry": 0.0, "isotope": "33S", "quadrupole_coupling_size_MHz": 0.429, "highest_NQR_line_MHz": 0.215}}}, "structure": {"cell": {"a": 7.971, "c": 22.471}, "sites": [["Ba", "9b", 0.0034, 0.6357, 0], ["Ba", "9b", 0.0132, 0.3728, 0.4956], ["Rh", "3a", 0, 0, 0.7409], ["Au", "3a", 0, 0, 0.4319], ["Au", "3a", 0, 0, 0.929], ["S", "3a", 0, 0, 0.2419]], "relaxed_in": "r²SCAN", "starting_structure": "a calculated one from the Alexandria database"}, "ground_state": {"method": "r²SCAN", "program": "dft", "energy_above_hull_meV_per_atom": 88, "magnetic_order": "none"}, "notes_on_the_results": {"notes": ["By Löwdin's projections in the DFT code, Au1's d orbitals hold 9.72 electrons, and dxy + dx²−y² − (dxz + dyz)/2 − dz² is −0.01, with z along the axis of Vzz; Au2's d orbitals hold 9.73 electrons, and dxy + dx²−y² − (dxz + dyz)/2 − dz² is 0.00, with z along the axis of Vzz. These counts move charge from anions to cations, so they compare only between sites with like neighbours, and to about 0.03 electron. A positive imbalance makes Vzz more positive, but uneven p orbitals, which aren't counted, often outweigh it.", "The gradient at Au1 and Au2 is less sure than the known error says. Those of linear gold(I) were 11 to 38% too small, and those of square-planar gold(III) up to 1.9 mm/s off, most of all where the measured one is near zero.", "At Ba1, Ba2, Rh and S, a coarser mesh of k-points may change the gradient by up to a quarter, or by 0.04 × 10²¹ V/m² where it is small."]}, "run_times": {"this_property": ["r²SCAN single point with electric field gradients (10 atoms, 11×11×11 k-mesh): 1.8 min on 16 vCPUs (Intel Xeon).", "r²SCAN single point with electric field gradients on a coarser k-mesh as a check (10 atoms, 448 k-points): 83 s on 4 vCPUs (Intel Xeon).", "r²SCAN single point (10 atoms, 245 k-points): 24 s on 16 vCPUs (AMD EPYC).", "Together these used 41 vCPU-minutes."]}}